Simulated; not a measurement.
{"fragment": "Co(CH2CCH2)", "formula": "CoC3H4", "face": "Co(0001)", "about": "Part of a network of reactions for the thermal atomic layer deposition of Co on itself. The slab was cut from the crystal at rev-vdW-DF2's lattice (a = 2.478, c = 4.003 Å), and is 6.0 Å thick, with its lowest 50% of atoms held. It's a magnet in rev-vdW-DF2, with up to 1.7 μB on an atom, and the learned potentials that proposed its structures take no spin. In rev-vdW-DF2's tests of this slab with Cl, CO and an adatom, a finer k-mesh than the energies' moved an energy of adsorption by up to 0.02 eV (1.2%), a wider cell (where the site was the same) by 0.01 eV (0.7%), and more held layers by 0.02 eV (0.9%), where the percentages are of those energies' mean size. r²SCAN+rVV10 makes the clean slab a stronger magnet than rev-vdW-DF2 does (1.80 μB an atom against 1.67), and can stand apart on it: counted from CH₄ and H₂, it puts a C atom 0.67 eV higher, against at most 0.13 on the pure metals without spin.", "method": "Plane-wave PAW DFT. rev-vdW-DF2 made the structures and vibrations, from starts that learned potentials proposed, and r²SCAN+rVV10, optB88-vdW and RPBE are single points on those structures. optB88-vdW is close kin to rev-vdW-DF2, so their agreement shows little, and RPBE has no dispersion, so it binds large fragments too weakly. A star marks what is adsorbed. Each fragment is alone in its cell on a clean face, where a film that grows is crowded and rough. Energies are electronic, with no zero-point energy unless they say so. The slab is Co64, with its lowest 32 atoms held, in a cell of 0.85 nm² by 22.5 Å, with a dipole correction. Its k-mesh is 2×2 shifted for structures and 3×3 shifted for energies, which are extrapolated from a Gaussian smearing of 0.2 eV. Each energy had a search for lower electronic states. rev-vdW-DF2's also tested for a magnet, and the other methods have spin only where it found one. Free molecules and solids were relaxed in rev-vdW-DF2 too, in cells and meshes of their own, and each method has one cutoff for them and the slab. Atoms count as bonded within 1.22 times the sum of their covalent radii plus 0.1 Å, and hollows of different stacking aren't told apart. Wavenumbers are with the slab held still, so by the reduced mass the stretch of a bond to one of its atoms is too low, by up to about half where that atom is much the lighter.", "search": "The learned potential PET-MAD relaxed 112 starts, which were made by docking it at random sites. It then tried 64 changes to the lowest. Another learned potential relaxed 144 more starts. DFT relaxed 5 of the proposed structures.", "known_errors": ["Against 9 binding energies of H, O and small molecules on Ru, Rh and Ir, derived from measurements, the mean absolute error was 0.33 eV (29% of the mean size) in rev-vdW-DF2, 0.49 (43%) in r²SCAN+rVV10, 0.33 (29%) in optB88-vdW and 0.29 (25%) in RPBE. In rev-vdW-DF2, all of them were too strong. RPBE's error is mostly that of NH₃ and two alkanes, which it binds too weakly or not at all. In rev-vdW-DF2, 7 differences between them of over 0.2 eV (0.61 on average) were 25% off, and 100% had the right sign. So rev-vdW-DF2 missed our pass mark (0.2 eV and 25%, with differences under 50% off and 85% right in sign). Trends between faces are barely tested. No measured case had a halogen, a precursor or a large ligand, or was on Mo or a compound.", "In all 26 whole reactions that were checked against tabulated enthalpies (of metal halides, carbonyls and RuO₄), all four methods put the way from the gaseous precursor to the film too far uphill, by a mean 1.6 to 1.9 eV a molecule (47% to 57% of the mean size). Their spread doesn't show this error, and how it's shared among the steps is unknown.", "A random 75 early fragments were searched again, about three times as hard and from another seed. In rev-vdW-DF2 that found a state over 0.1 eV lower (3% of a mean formation energy) in 6 of them, by at most 0.8 eV. The larger ones among them had had about 50 to 65 starts on PET-MAD, where later ones have 112."], "first_starts_that_became_something_else_on_PET-MAD": {"Co(CH2C)(CH)* + H*": 5, "Co(CH2C)(CH2)*": 3, "Co(CH2C)* + CH2*": 1, "Co(CH2)* + CH2C*": 1, "others": 1}, "formation_energy_eV": {"reaction": "Co(solid) + 3 CH4(g) → Co(CH2CCH2)* + 4 H2(g)", "rev-vdW-DF2": 3.69, "r²SCAN+rVV10": 3.75, "optB88-vdW": 3.78, "RPBE": 5.02, "range": "1.33 eV, 33% of their mean size (0.09 eV without RPBE)", "signs": "agree"}, "in_rev-vdW-DF2": {"bonded": "Co to 3 Co; C to 3 Co (×2); C to 1 Co", "bonds_to_the_slab_Å": {"Co1–Co(s)": [2.23, 2.23, 2.57], "C2–Co(s)": [2.23, 2.25, 2.26], "C5–Co(s)": [1.95], "C6–Co(s)": [2.23, 2.25, 2.26]}, "own_bonds_Å": {"C2–H3": 1.11, "C2–H4": 1.12, "Co1–C5": 1.9, "C2–C5": 1.46, "C5–C6": 1.46, "C6–H7": 1.11, "C6–H8": 1.12}, "bader_charge_e": -0.52, "bader_charges_e": {"Co1": 0.26, "C2": -0.29, "H3": 0.04, "H4": 0.02, "C5": -0.31, "C6": -0.29, "H7": 0.04, "H8": 0.02}, "work_function_eV": {"clean": 5.21, "with_it": 4.47}, "d_band_centre_of_the_bonded_atoms_when_clean_eV": -1.39, "moment_of_the_cell_μB": {"clean": 106.89, "with_it": 107.8}, "largest_move_of_a_slab_atom_Å": 0.08, "wavenumbers_cm-1": "96 125 163 212 259 274 280 329 495 562 605 664 880 903 963 966 1113 1182 1319 1328 2694 2700 2881 2882", "poses_and_their_eV_above_it_on_the_structures_mesh": [["Co to 3 Co; C to 3 Co (×2); C to 1 Co", 0.0], ["Co to 3 Co; C to 3 Co (×2); C to 1 Co", 0.06], ["Co to 3 Co; C to 1 Co; C to 2 Co (×2)", 0.1], ["Co to 3 Co; C to 2 Co; C to 3 Co; C to 1 Co", 0.28]], "structure_Å": "Co1 0.00 0.00 1.78; C2 1.64 -2.38 1.77; H3 0.76 -2.95 2.15; H4 2.59 -2.92 2.05; C5 1.63 -0.94 2.00; C6 2.88 -0.23 1.77; H7 2.93 0.81 2.15; H8 3.82 -0.78 2.05; Co(s) -0.92 -0.97 0.00; Co(s) 1.65 -0.95 0.06; Co(s) 0.39 1.28 0.00; Co(s) 0.39 -3.11 0.04; Co(s) 2.87 -3.12 0.03; Co(s) 4.14 -0.92 0.03; Co(s) 2.88 1.22 0.04"}, "run_times": ["a search for a fragment's poses with the learned potential PET-MAD (72 atoms): 492 s on 16 vCPUs (AMD EPYC).", "relaxations with a learned potential, and not DFT (72 atoms): 24 s on one shared H100.", "rev-vdW-DF2 relaxation of a slab, 6 runs (64 to 72 atoms): 82 to 488 s each on 16 vCPUs (AMD EPYC, Intel Xeon).", "rev-vdW-DF2 single point on a slab, with a search for lower electronic states, 3 runs (64 to 72 atoms): 138 to 294 s each on 16 vCPUs (AMD EPYC, Intel Xeon).", "r²SCAN+rVV10 single point on a slab, with a search for lower electronic states, 2 runs (64 to 72 atoms): 241 to 742 s each on 16 vCPUs (AMD EPYC).", "optB88-vdW single point on a slab, with a search for lower electronic states, 2 runs (64 to 72 atoms): 149 to 277 s each on 16 vCPUs (Intel Xeon).", "RPBE single point on a slab, with a search for lower electronic states, 2 runs (64 to 72 atoms): 124 to 145 s each on 16 vCPUs (AMD EPYC).", "rev-vdW-DF2 force constants of an adsorbate by finite differences in the DFT code, 2 runs (72 atoms): 480 to 711 s each on 16 vCPUs (AMD EPYC, Intel Xeon)."]}